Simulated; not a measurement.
{"formula": "Li2Mg2PdCuSn2", "space_group": "P-4m2", "property": "Bader charges", "method": {"name": "r²SCAN, with Bader's analysis of the density", "program": "our DFT code", "known_error": "In our tests on over 100 crystals, our DFT code's and VASP's mean charges of an element differed by 0.01 e in the median, and by about 0.3 e at most, in perchlorates, where our DFT code's match a calculation with all the electrons."}, "notes": ["A Bader charge is not an oxidation state: in a salt it's usually smaller, and in an alloy it also counts how the atoms share the space.", "Our own script averages the atoms' charges, and gives any maximum of the density on a bond between two like atoms of a non-metal or metalloid to those atoms.", "Electrons between the atoms, as in an electride, count as an atom's unless the density has a maximum there.", "The values leave out spin–orbit coupling."], "values": {"mean_charges_e": {"Li": 0.84, "Mg": 1.56, "Pd": -1.72, "Cu": -1.0, "Sn": -1.05}, "mean_basin_volumes_Å3": {"Li": 3.5, "Mg": 6.5, "Pd": 28.1, "Cu": 21.7, "Sn": 31.5}}, "structure": {"cell": {"a": 4.549, "c": 6.417}, "sites": [["Li", "1a", 0, 0, 0], ["Li", "1c", 0.5, 0.5, 0.5], ["Mg", "2g", 0, 0.5, 0.2465], ["Pd", "1b", 0.5, 0.5, 0], ["Cu", "1d", 0, 0, 0.5], ["Sn", "2g", 0, 0.5, 0.7441]], "relaxed_in": "r²SCAN", "starting_structure": "a calculated one from the Open Quantum Materials Database"}, "ground_state": {"method": "r²SCAN", "program": "our DFT code", "energy_above_hull_meV_per_atom": 6, "magnetic_order": "none"}, "run_times": {"this_property": ["Our DFT code, r²SCAN single point with Bader charges (8 atoms, 640 k-points): 26 s on 4 vCPUs (AMD EPYC)."]}}